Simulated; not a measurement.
{"formula": "BiNbO4", "space_group": "P-1", "property": "point defect", "of": {"defect": "interstitial Nb"}, "method": {"name": "DD-RSH-CAM supercell at one k-point, with the atoms held where r²SCAN left them after a search in PBEsol, and corrected for its size", "program": "VASP 6.6.1, with our DFT code for the band gap and the permittivities, and pydefect 0.10.1 for the correction", "known_error": "This sort of defect wasn't checked systematically, but donors' levels deeper than 0.1 eV were 0.4 eV from measured ones on average, and anion vacancies' 0.2 eV."}, "notes": ["Charges from +5 to −1 were calculated, in a supercell of 72 atoms whose images lie 9.7 Å apart. There, at one mean-value k-point, away from Γ, VASP relaxed 19 defect structures with PBEsol, and then, with r²SCAN, the best at each charge that the defect held. A relaxation stops, often at its first step in the second functional, once it is predicted to gain under 4 meV more in the first or 8 meV in the second, and that gain is counted. One that runs out of steps may have up to 50 meV left. The size correction (after Kumagai and Oba) uses a static permittivity of 23 to 68 by axis.", "Each charge's spin was chosen at a k-point that splits degenerate levels, and in PBEsol unless another came close there, so a higher one may be the true one. Only its likeliest places were calculated, so a lower one may have been missed. Only the nearest neighbours are listed, so longer bonds may be left out.", "The remaining notes are on the crystal's structure and ground state.", "A real form can lie above another if it is made at high pressure or temperature. DFT can also misrank two forms, as r²SCAN puts rutile above anatase, and hcp Co above bcc.", "With spin–orbit coupling a gap in r²SCAN is usually too narrow, so it needn't be nearer the real one than the gap without."], "caution": "Some of these results are doubtful; see the notes after them.", "structure": {"cell": {"a": 5.543, "b": 7.651, "c": 7.973, "alpha": 77.79, "beta": 89.74, "gamma": 92.86}, "sites": [["Bi", "2i", 0.2169, 0.1667, 0.1264], ["Bi", "2i", 0.2651, 0.1219, 0.6282], ["Nb", "2i", 0.255, 0.6747, 0.1779], ["Nb", "2i", 0.2768, 0.6554, 0.6783], ["O", "2i", 0.0386, 0.8442, 0.6472], ["O", "2i", 0.0626, 0.4534, 0.7177], ["O", "2i", 0.0586, 0.894, 0.1765], ["O", "2i", 0.2011, 0.6704, 0.9515], ["O", "2i", 0.3434, 0.6808, 0.4472], ["O", "2i", 0.4209, 0.448, 0.2286], ["O", "2i", 0.4599, 0.1701, 0.8612], ["O", "2i", 0.4943, 0.104, 0.3219]], "relaxed_in": "r²SCAN", "starting_structure": "a measured one from the Crystallography Open Database"}, "values": {"host_band_gap_eV": 4.45, "stable_charges": [5, 4, 3, 1, 0, -1], "further_charges_may_be_stable": true, "transition_levels": [{"charges": "+5/+4", "above_valence_band_eV": 2.87, "below_conduction_band_eV": 1.58}, {"charges": "+4/+3", "above_valence_band_eV": 3.23, "below_conduction_band_eV": 1.23}, {"charges": "+3/+1", "above_valence_band_eV": 3.36, "below_conduction_band_eV": 1.09}, {"charges": "+1/0", "above_valence_band_eV": 3.44, "below_conduction_band_eV": 1.01}, {"charges": "0/-1", "above_valence_band_eV": 3.85, "below_conduction_band_eV": 0.6}]}, "ground_state": {"method": "r²SCAN", "program": "our DFT code", "energy_above_hull_meV_per_atom": 8, "magnetic_order": "none"}, "notes_on_the_results": {"notes": ["VASP then ran DD-RSH-CAM on seven of the defect's structures and on the perfect cell, with the atoms held. Those are the states that were stable in r²SCAN or might become so, with any other spin that lay lowest in PBEsol but that neither of the two could hold, and the hybrid hasn't tested any other charge. The valence-band top is the perfect cell's highest level, moved by r²SCAN's step from its k-point to the true top, and the gap of 4.5 eV is DD-RSH-CAM's by our DFT code. These values leave out spin–orbit coupling, which narrows the ground state's gap by 0.11 eV. DD-RSH-CAM's share of exact exchange falls from 100% at short range to 17% at long range, which is the inverse of the crystal's electronic permittivity, and is half way between at 0.4 Å. Where a band edge is made of d levels whose shell isn't full, DD-RSH-CAM's gap can be far too wide: by 1 to 3 eV in the monoxides from MnO to NiO (Liu et al., 2020, J. Phys.: Condens. Matter 32, 015502). In our tests it is 0.7 eV too wide in TiO₂, whose shell is empty, and in LiCoO₂, whose cobalt has no moment, it is 6.5 eV where HSE06 gives 4.2.", "As the Fermi level rises through the gap, the defect's charge goes from +5 to +4, then +3, then +1, then 0, then −1. (+5/+4) lies 2.87 eV above the valence-band top and 1.58 eV below the conduction-band bottom. (+4/+3) lies 3.23 eV above the valence-band top and 1.23 eV below the conduction-band bottom. (+3/+1) lies 3.36 eV above the valence-band top and 1.09 eV below the conduction-band bottom. It takes more than one electron at once, but there the charge +2 lies 0.03 eV higher, so near that a negative U isn't shown. (+1/0) lies 3.44 eV above the valence-band top and 1.01 eV below the conduction-band bottom. (0/−1) lies 3.85 eV above the valence-band top and 0.60 eV below the conduction-band bottom.", "Counting from the valence-band top, the study from r²SCAN's energies, in HSE06's gap of 3.8 eV, has (+5/+4) at 2.48 eV; (+4/+3) at 2.59 eV; (+3/+1) at 2.80 eV; (+1/0) at 2.91 eV; (0/−1) at 3.19 eV. That puts (+5/+4) 1.36 eV, (+4/+3) 1.26 eV, (+3/+1) 1.05 eV, (+1/0) 0.93 eV and (0/−1) 0.65 eV below HSE06's conduction-band bottom.", "At a charge of +3, it has 5 O at 1.86 to 2.15 Å, and one Bi atom has moved 0.7 Å away from it. At a charge of +4, with one unpaired electron and 65% of the atoms' spin on one Nb, it has 6 O at 1.89 to 2.26 Å. At a charge of +1, it has 6 O at 2.10 to 2.26 Å. At a charge of +5, it has 6 O at 1.89 to 2.19 Å, and 2 Bi atoms have moved 0.6 to 0.7 Å away from it. At a charge of 0, with one unpaired electron and 57% of the atoms' spin on one Nb, it has 6 O at 2.09 to 2.30 Å.", "At a charge of +3, DD-RSH-CAM leaves a force of 0.9 eV/Å, net of any in the perfect cell, on an atom, so that state might gain up to some tenths of an eV by relaxing.", "Where Nb has a partly filled d or f shell, its levels are less sure, since its structures and spins come from semilocal functionals, and a hybrid too can misplace such a shell. At a charge of +5 the correction for the cell's size is 1.4 eV. It takes the charge as a point, and hasn't been tested here at so high a charge, so what rests on that state is less sure than usual.", "In r²SCAN another spin lay about as low at a charge of +1. The hybrid may not have been run with that spin, so such a charge may be more stable than it seems here.", "The remaining notes are on the crystal's structure and ground state.", "The crystal lies 8 meV per atom above another structure of this formula, a measured one (COD 1532718) in space group Pnna.", "Without spin–orbit coupling, a wide gap in r²SCAN of an oxide of Bi is typically within about 10% of the measured edge of absorption."]}, "run_times": {"this_property": ["Our DFT code, r²SCAN DFPT permittivity and Born charges with their ground state (24 atoms, 30 k-points, further k-points of its own for the field's response): 32 s on 16 vCPUs (AMD EPYC).", "Our DFT code, RPA@r²SCAN dielectric matrix at one q-point with its ground state (24 atoms, 2 k-points, 1,377 empty bands, 150 eV screening cutoff): 46 s on 16 vCPUs (AMD EPYC).", "Our DFT code, DD-RSH-CAM single point (24 atoms, 18 k-points): 1.8 min on 16 vCPUs (AMD EPYC).", "Our DFT code, DD-RSH-CAM's screened stand-in single point with band energies (24 atoms, 18 k-points, bands at 1 k-point): 3.2 min on 16 vCPUs (AMD EPYC).", "Our DFT code, r²SCAN single point (24 atoms, 30 k-points): 16 s on 4 vCPUs (AMD EPYC).", "Our DFT code, HSE06 single point with band energies (24 atoms, 18 k-points, bands at 1 k-point): 85 s on 16 vCPUs (AMD EPYC).", "Our DFT code, r²SCAN single point with band energies (24 atoms, 64 k-points, bands at 4 k-points): 11 s on 16 vCPUs (AMD EPYC).", "Our DFT code, r²SCAN DFPT Γ-point phonons, permittivity and Born charges with their ground state (24 atoms, 30 k-points, further k-points of its own for the field's response): 92 s on 16 vCPUs (AMD EPYC).", "pydefect, finite-size charge corrections, 30 runs: 2 to 3 s each on 4 vCPUs, summing to 72 s.", "Its runs, timed or not, include those on the perfect crystal, and the semilocal search for the defect's structures."]}}